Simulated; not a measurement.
{"property": "core-level binding energies and their shifts (XPS)", "surface": "TiN(111), with a full layer of O in the places of the next N, and H on one O in three", "species": "O2 (oxygen), adsorbed whole. 2 of its O are each bonded to 1 Ti of the surface. Within the slab 3 Ti–N bonds opened.", "structure_from": "r²SCAN+rVV10 in our DFT code relaxed it, after a search with a learned potential. It's the lowest structure found in which the adsorbate stays whole, but the search also met a lower product of a reaction. In that functional it lies at -2.37 eV from the clean slab and the free adsorbate.", "series": ["Core levels after adsorption of light diatomic gases on TiN(111), with a full layer of O in the places of the next N, and H on one O in three, changing the molecule", "Core levels after adsorption of oxidants on TiN(111), with a full layer of O in the places of the next N, and H on one O in three, changing the oxidant", "Core levels after adsorption of O2 on the metals, nitrides and oxides that meet in selective deposition, changing the surface", "Core levels after adsorption of O2 on TiN(111), changing how the surface is ended"], "slab": "The slab was cut from the bulk crystal, with 7 atomic layers, of which 4 are Ti. The lowest 3 are held at the bulk's places. A held layer of O covers its back. Here its cell has 48 Ti, 36 N, 26 O and 4 H in all, on 0.93 nm², which makes 1.08 of the added species per nm². The full, ordered layer is an idealised ending.", "definition": "A binding energy is the energy that takes one electron out of that atom's core shell, with the other electrons relaxed and the nuclei held, as in the main line of an X-ray photoelectron spectrum (XPS). It counts from the Fermi level. For a shift from a gas, the clean face's work function is added. A shift is this line less the other, so that a positive one is a higher binding energy. Its initial-state part is the change in the depth of the shell's Kohn–Sham level without a hole, and its final-state part is the rest, which is negative where the hole is better screened. Satellites, multiplets and vibrations are left out.", "method": "Plane-wave PAW DFT in VASP 6.6.1, in r²SCAN, RPBE and PBEsol, all on that one structure, with a cutoff of 450 eV, real-space projectors, Gaussian smearing of 0.15 eV, a shifted 3×3 mesh, and the Coulomb kernel cut off across the vacuum. The PAW files are Ti_sv, N_GW, O and H. Each energy is the difference of two self-consistent total energies, with and without the hole (ΔSCF). The hole is spherical and has no spin, and the rest of the core is frozen. The runs have no spin. The electron goes to the Fermi level. Our own classical correction, for a charge and its mirror image with the calculated dipole, takes out the repulsion of the hole's periodic images. Charges are Bader's, from critic2, and count the hole's own. They're only a rough guide to a shift, since a hole makes its atom's basin swell, and the border between two atoms of one element moves easily. So a species' gain of Bader electrons overstates what the hole draws from the slab, most of all where its atom is bonded to the surface. A bond here is a distance within about 0.4 Å of the sum of two covalent radii.", "scale": "The calculation gives only differences, so each functional is made to match one measured line of each element, which no shift depends on: O 1s at 539.9 eV in H2O gas (as given by Ozaki et al., 2016); Ti 2p3/2 at 453.8 eV from the Fermi level in titanium (as given by the X-Ray Data Booklet); N 1s at 405.52 eV in NH3 gas (as given by Jana and Herbert, 2023).", "known_errors": "Our lab check was on faces of metals, clean and with atoms or small molecules. r²SCAN missed 19 measured shifts of the substrate's own top atoms by 0.07 eV on average, or 20% of their mean size (RPBE by 0.06 eV and PBEsol by 0.06 eV), and by 0.1 at most, and had the right sign in 15 of the 15 of 0.2 eV or more. It missed 34 binding energies by 0.20 eV on average, or 0.05% (RPBE by 0.26 eV and PBEsol by 0.27 eV), and by 0.7 at most. In a change of those from one species or surface to another it missed by 0.29 eV, or 23% of the changes' mean size. That met our own marks. It had no case like this one, with such a species on this sort of substrate, so these values' errors may be larger. The scale of Ti is set in a metallic crystal, and carries over to other materials less well. On such scales r²SCAN's binding energies of gases were off from measurements by -0.1 to +0.1 eV for Sn, -1.2 to -0.3 eV for Ti, -1.1 to -0.3 eV for Cr, +0.3 to +0.4 eV for Fe and +0.2 to +0.9 eV for Co (at most 0.3%), and no other element was tested. A distance between such a line and another element's has that error too, and shifts between like compounds should be surer. On the molecules by which we chose the PAW files, r²SCAN's shifts differed on average from those of all-electron PySCF, whose whole core relaxes, by 0.03 eV for O (2%; 8 molecules; 0.05 eV in the final-state part alone), 0.09 eV for Ti (3%; 3 molecules; 0.10 eV in the final-state part alone) and 0.04 eV for N (1%; 8 molecules; 0.02 eV in the final-state part alone). In tests on Al, Cu or Ru, a line moved by 0.02 eV on average and 0.07 at most with the holes twice as far apart, at the same coverage (6 holes, in PBEsol); by 0.01 eV on average and 0.02 at most with a finer k-mesh (6 holes, in PBEsol); by 0.04 eV on average and 0.14 at most with a cutoff of 600 eV and exact projectors (6 holes, in r²SCAN). At the top of a tall species the holes' distance moved one by 0.11 eV. No thicker slab of a metal was tested. No shift of a surface species from a free molecule was checked against measurements, and such a one also has the error of the face's vacuum level. The lines are for this coverage, and include the field of the species in the other cells. In three PBEsol tests outside metals, a quarter of the coverage moved a line by 0.14 to 0.37 eV, or 14 to 27% of the species' change to the vacuum level. A line also depends on its structure: bonds 0.02 Å shorter moved one molecule's Hf 4f by 0.22 eV.", "substrate": {"about": "Its own lines are of a hole in a supercell of 128 atoms of the bulk crystal, at the slab's calculated lattice. The scales' crystals have lattices of their own, so even a pure metal's line can differ a little from the one that sets its scale.", "binding_energy_eV": {"Ti 2p3/2": {"r²SCAN": 454.73, "RPBE": 454.75, "PBEsol": 454.76}, "N 1s": {"r²SCAN": 397.22, "RPBE": 397.22, "PBEsol": 397.43}}, "clean_face's_work_function_eV": {"r²SCAN": 3.48, "RPBE": 3.35, "PBEsol": 3.56}, "work_function_with_the_species_in_r²SCAN_eV": 4.68}, "lines": [{"line": "O 1s", "atom": "O1", "which_is": "O in O2, bonded to O, and to Ti of the surface", "atoms_like_it_with_itself": 2, "bond_lengths_ang": {"O": [1.45], "surface Ti": [1.84]}, "height_over_the_clean_face's_outermost_heavy_atom_ang": 2.5, "binding_energy_eV": {"r²SCAN": 531.44, "RPBE": 531.35, "PBEsol": 531.47}, "shifts": [{"from": "free H2O's O bonded to 2 H", "eV": {"r²SCAN": -4.98, "RPBE": -5.2, "PBEsol": -4.87}, "initial-state_part_in_r²SCAN_eV": 0.21, "final-state_part_in_r²SCAN_eV": -5.19}], "in_r²SCAN": {"bader_charge_without_and_with_the_hole_e": [-0.52, -0.38], "species'_gain_of_bader_electrons_with_the_hole": 0.8, "range_of_the_like_atoms'_initial-state_shifts_from_this_one_eV": [0.0, 0.16], "correction_for_the_hole's_images_already_included_eV": -0.02}}, {"line": "Ti 2p3/2", "atom": "Ti2", "which_is": "surface Ti bonded to 3 O, and to 2 O of the species", "atoms_like_it_with_itself": 1, "bond_lengths_ang": {"O": [1.87, 1.87, 2.11], "species O": [1.81, 1.84]}, "height_over_the_clean_face's_outermost_heavy_atom_ang": 0.8, "binding_energy_eV": {"r²SCAN": 456.08, "RPBE": 455.93, "PBEsol": 455.86}, "shifts": [{"from": "the substrate's own line", "eV": {"r²SCAN": 1.35, "RPBE": 1.17, "PBEsol": 1.1}, "initial-state_part_in_r²SCAN_eV": 0.59, "final-state_part_in_r²SCAN_eV": 0.76}], "in_r²SCAN": {"bader_charge_without_and_with_the_hole_e": [2.17, 1.86], "correction_for_the_hole's_images_already_included_eV": 0.0}}], "agreement_of_the_functionals": {"shifts_whose_sign_they_agree_on": 2, "shifts_whose_sign_they_disagree_on": 0, "their_mean_span": "0.29 eV, or 9% of the shifts' mean size"}, "clean_face's_top_atoms'_binding_energies_in_r²SCAN_eV": ["O bonded to H and 3 Ti, 0.0 Å deep: 532.67", "Ti bonded to 3 O and 3 N, 1.1 Å deep: 455.04", "O bonded to 3 Ti, 0.1 Å deep: 530.14", "Ti bonded to 6 N, 3.6 Å deep: 454.60"], "structure": {"about": "In Å, with z along the outward normal. The atoms with lines are numbered, and the rest of the species and the slab's nearest atoms follow.", "cell_ang": [[10.347, 0.0, 0.0], [-5.174, 8.961, 0.0], [0.0, 0.0, 22.0]], "atoms": ["O1 0.00 0.00 0.00", "Ti2 0.39 0.68 -1.66", "O 0.73 1.26 0.01", "O -0.62 2.02 -2.49", "O 2.06 0.47 -2.49", "O -0.61 -1.05 -2.35", "H -0.88 -1.52 -1.55", "H 2.04 3.53 -1.51", "O 2.01 3.48 -2.47", "Ti 2.85 1.91 -3.65", "Ti 0.23 3.43 -3.65", "Ti -2.23 1.90 -3.65", "Ti 2.76 -0.98 -3.65", "N 1.17 2.04 -4.83"]}, "run_times": ["the ground state of a slab in VASP, in PBEsol and then RPBE and then r²SCAN (114 atoms): 2,640 s on 16 vCPUs (Intel Xeon).", "a core hole of a slab in VASP, in PBEsol and then RPBE and then r²SCAN, 2 runs (114 atoms): 4,122 to 4,760 s each on 16 vCPUs (AMD EPYC, Intel Xeon)."]}